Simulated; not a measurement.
{"formula": "WFe2B4", "space_group": "Immm", "property": "altermagnetism and spin splitting", "method": {"name": "r²SCAN", "program": "dft", "known_error": "Its classing of a given order agreed with a second analysis for all 137 antiferromagnets in our tests, so it is as sure as the calculated order and structure."}, "notes": ["The values leave out spin–orbit coupling.", "The remaining notes are on the crystal's structure and ground state.", "r²SCAN puts the magnetic metals Cr, Fe and Co too low in energy beside many of their compounds, so one that has been made can seem unstable, most of all where that element is among its competing phases.", "r²SCAN can give a metal moments that are too large, or that the real one lacks, and can choose the wrong order."], "caution": "The crystal's structure or ground state is in some doubt; see the notes after the results.", "structure": {"cell": {"a": 2.967, "b": 3.11, "c": 12.685}, "sites": [["W", "2a", 0, 0, 0], ["Fe", "4j", 0.5, 0, 0.184], ["B", "4i", 0, 0, 0.4271], ["B", "4j", 0.5, 0, 0.35]], "relaxed_in": "r²SCAN", "starting_structure": "a calculated one, made by putting other elements into a structure from the Materials Project or the Crystallography Open Database and relaxing it with the learned potential PET-OMat"}, "values": {"is_altermagnet": false, "largest_spin_moment_within_a_sphere_μB": 1.84}, "ground_state": {"method": "r²SCAN", "program": "dft", "energy_above_hull_meV_per_atom": 56, "magnetic_order": "antiferromagnetic"}, "notes_on_the_results": {"notes": ["In the calculated order, spins are opposed in half of the Fe–Fe pairs at 2.72 Å and in none at 2.97 Å. The real crystal's pattern can be another.", "It isn't an altermagnet, since a translation takes one spin's atoms to the other's, which makes the two spins' bands the same at every k-point. None of the orders that were searched is one.", "The remaining notes are on the crystal's structure and ground state.", "In its magnetic order, a distortion strains the crystal by up to 0.2%, which is averaged out in the structure that is given."]}}